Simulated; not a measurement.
{"formula": "CoFeGe2O6", "space_group": "C2/c", "property": "band gap", "method": {"name": "HSE06, without phonons or spin–orbit coupling", "program": "dft", "known_error": "In our tests on 44 magnetic insulators of 3d metals, HSE06 missed the measured gap, mostly an edge of absorption, by 0.7 eV on average, and was usually too wide."}, "notes": ["Whether the gap is direct is judged in the zone of the magnetic cell, which is twice as large as the crystal's primitive cell and folds its bands.", "The remaining notes are on the crystal's structure and ground state.", "r²SCAN+U can choose the wrong magnetic order, or give one to a crystal that really has none."], "structure": {"cell": {"a": 9.689, "b": 9.121, "c": 5.178, "beta": 100.49}, "sites": [["Co", "4e", 0, 0.2286, 0.25], ["Fe", "4e", 0, 0.5904, 0.25], ["Ge", "8f", 0.1976, 0.0937, 0.7855], ["O", "8f", 0.1156, 0.2413, 0.6168], ["O", "8f", 0.1194, 0.4071, 0.1411], ["O", "8f", 0.1393, 0.0671, 0.0937]], "relaxed_in": "r²SCAN+U (U = 2.3 eV on Co and 2.5 eV on Fe)", "starting_structure": "a calculated one from the Alexandria database"}, "values": {"band_gap_eV": 1.61, "gap_type": "direct", "least_direct_gap_eV": 1.61, "sizes_of_the_largest_moments_within_atomic_spheres_μB": {"Fe": 3.48, "Co": 2.61}}, "ground_state": {"method": "r²SCAN+U", "program": "dft", "energy_above_hull_meV_per_atom": 14, "band_gap_eV": 1.1, "magnetic_order": "antiferromagnetic"}, "run_times": {"this_property": ["HSE06 single point with band energies (40 atoms, 16 k-points, bands at 4 k-points, spin-polarised): 80 s on 32 vCPUs (AMD EPYC)."]}}